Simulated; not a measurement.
{"formula": "Sr4Ca3", "space_group": "Immm", "property": "Bader charges", "method": {"name": "r²SCAN, with Bader's analysis of the density", "program": "our DFT code", "known_error": "In our tests on over 100 crystals, our DFT code's and VASP's mean charges of an element differed by 0.01 e in the median, and by about 0.3 e at most, in perchlorates, where our DFT code's match a calculation with all the electrons."}, "notes": ["Sites are numbered by element in the order of the structure's list, and are given only where an element's atoms differ by 0.05 e or more.", "A Bader charge is not an oxidation state: in a salt it's usually smaller, and in an alloy it also counts how the atoms share the space.", "Our own script averages the atoms' charges, and gives any maximum of the density on a bond between two like atoms of a non-metal or metalloid to those atoms.", "Electrons between the atoms, as in an electride, count as an atom's unless the density has a maximum there."], "caution": "The crystal's structure or ground state is in some doubt; see the notes after the results.", "values": {"mean_charges_e": {"Sr": 0.61, "Ca": -0.81}, "charges_of_unlike_sites_e": {"Sr1": 0.49, "Sr2": 0.73, "Ca1": -0.71, "Ca2": -0.87}, "mean_basin_volumes_Å3": {"Sr": 39.7, "Ca": 63.8}}, "structure": {"cell": {"a": 4.589, "b": 4.686, "c": 32.568}, "sites": [["Sr", "4i", 0, 0, 0.2895], ["Sr", "4i", 0, 0, 0.4298], ["Ca", "2a", 0, 0, 0], ["Ca", "4i", 0, 0, 0.1403]], "relaxed_in": "r²SCAN", "starting_structure": "a calculated one from the Alexandria database"}, "ground_state": {"method": "r²SCAN", "program": "our DFT code", "energy_above_hull_meV_per_atom": 10, "magnetic_order": "none"}, "notes_on_the_results": {"notes": ["The remaining notes are on the crystal's structure and ground state.", "The crystal's relaxation moved far from the starting structure.", "The crystal's structure is within 0.1 Å of space group I4/mmm.", "No moments are counted, by the atomic spheres and the net moment, but the run that gives the ground state's energy is spin-polarised, which the real crystal may not be. Its spin density's absolute value adds up to 0.45 μB per atom. Other results here may be for a state without spin."]}, "run_times": {"this_property": ["Our DFT code, r²SCAN single point with Bader charges (7 atoms, 288 k-points, spin-polarised): 7.0 min on 16 vCPUs (AMD EPYC)."]}}